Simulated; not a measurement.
{"material": "amorphous La₇₃Y₁₈Ba₉ oxide", "nominal_atomic_percent": {"Ba": 3.67, "La": 29.74, "O": 59.27, "Y": 7.33}, "how_its_cells_were_made": "The learned potential PET-MAD-S 1.6 cooled 6 melts of about 98 atoms (starting temperature 3600 to 4200 K) at 83 to 720 K/ps, with its pressure corrected to DFT's, to 45% of their starting temperature, and then to 300 K in a few ps. VASP, in r²SCAN+rVV10 without spin, then relaxed each glass's atoms and volume at 0 K. Springs kept the hot anions from pairing. So fast a quench leaves more disorder than a real glass has, and the composition may really crystallise or unmix.", "cell": "Number 3 of 6. One cell's values scatter about the glass's.", "atoms_in_the_cell": {"Ba": 4, "La": 29, "O": 58, "Y": 7}, "structure": {"method": "A learned potential's quench, last relaxed in r²SCAN+rVV10 by our DFT code.", "cubic_cell_side_angstrom": 12.029, "positions_angstrom": {"Ba": [[10.79, 5.37, 5.0], [8.44, 9.87, 9.7], [5.63, 4.71, 0.84], [10.81, 3.18, 8.0]], "La": [[11.48, 3.76, 11.59], [3.26, 2.45, 10.38], [7.27, 10.58, 6.5], [6.04, 0.93, 8.93], [8.98, 6.6, 0.46], [4.72, 4.38, 7.26], [4.57, 10.48, 4.1], [6.64, 7.18, 3.55], [3.84, 10.36, 10.02], [6.49, 10.1, 0.91], [2.85, 0.1, 1.06], [2.45, 11.87, 6.86], [1.2, 8.47, 7.57], [2.41, 4.04, 1.78], [4.92, 1.97, 3.86], [4.6, 8.14, 7.03], [9.81, 9.53, 2.57], [8.91, 3.42, 2.2], [0.27, 0.16, 9.74], [7.62, 4.1, 9.93], [3.05, 6.1, 4.57], [3.3, 7.89, 1.24], [10.5, 6.5, 9.11], [9.32, 0.74, 11.65], [10.68, 0.18, 6.04], [11.64, 0.73, 2.56], [2.1, 5.97, 10.18], [1.46, 2.48, 4.92], [11.99, 8.97, 11.56]], "O": [[0.04, 10.51, 2.29], [8.55, 11.4, 1.62], [4.05, 6.36, 11.62], [10.73, 1.92, 10.18], [3.33, 4.34, 9.0], [8.87, 5.1, 7.89], [0.57, 0.07, 4.67], [2.78, 9.73, 5.75], [4.2, 2.47, 1.5], [2.6, 9.96, 0.08], [4.07, 5.84, 2.52], [0.51, 7.77, 9.65], [1.99, 8.01, 3.26], [7.63, 5.43, 2.22], [3.58, 3.65, 5.13], [8.4, 8.46, 7.47], [1.51, 2.06, 2.61], [5.13, 8.88, 2.42], [11.29, 7.12, 6.91], [7.03, 5.94, 11.11], [1.14, 5.05, 3.64], [9.1, 10.52, 4.77], [6.42, 2.97, 7.96], [7.93, 2.78, 0.14], [5.58, 6.19, 5.57], [5.5, 10.56, 8.08], [10.73, 10.94, 10.89], [9.65, 4.96, 10.83], [0.08, 4.81, 9.5], [11.48, 3.05, 5.59], [5.28, 11.83, 2.13], [11.26, 8.17, 4.02], [1.8, 10.56, 8.74], [5.88, 9.17, 10.96], [1.26, 6.9, 0.5], [5.58, 2.72, 10.69], [5.89, 6.33, 8.28], [9.77, 1.29, 3.91], [6.98, 2.09, 2.71], [3.4, 0.54, 4.7], [7.18, 0.08, 10.99], [1.55, 1.01, 11.45], [6.27, 0.03, 4.91], [9.81, 8.04, 10.69], [8.6, 6.99, 4.97], [3.75, 1.0, 8.52], [8.86, 11.84, 7.65], [2.74, 6.82, 6.74], [10.54, 2.12, 1.08], [11.75, 9.96, 6.26], [1.88, 4.03, 11.66], [3.65, 8.13, 9.2], [4.36, 0.29, 11.42], [0.46, 0.99, 7.52], [7.9, 8.43, 1.81], [5.94, 9.04, 5.24], [10.78, 8.0, 1.22], [10.69, 5.13, 1.7]], "Y": [[5.45, 7.19, 10.25], [6.05, 1.46, 0.46], [0.14, 6.77, 2.35], [0.87, 9.73, 4.26], [10.04, 8.58, 5.88], [7.94, 0.28, 3.51], [7.59, 6.48, 6.86]]}}, "density": {"method": "The volume that VASP's r²SCAN+rVV10 gave after the learned potential's quench.", "known_error": "It was 4% from the measured density (root mean square) in 45 oxide glasses and dense films.", "g_per_cm3": 5.85}, "thermal_conductivity": {"method": "Calculated by the harmonic theory of Allen and Feldman, in r²SCAN+rVV10 without spin, by our plane-wave PAW DFT code. That relaxed the cell's atoms again at its volume, to 0.003 eV/Å, and found its force constants by perturbation theory, at 500 eV and Γ. They were interpolated to 4×4×4 wavevectors, with the long-ranged forces of the Born charges. A mode's diffusivity sums its couplings to the others by the heat flux, and we gave that sum's delta function a Gaussian's standard deviation of 0.8 meV, which is four spacings of the lower half of the modes. The modes have Bose–Einstein statistics, and the structure is frozen at every temperature. Anharmonicity, the long free paths of sound waves, any electrons' heat and a film's interfaces are left out.", "known_error": "It usually reads low, and it failed its check on films. For about 55 bulk oxide glasses at room temperature, it gave a median 0.8 of the measured value, and 0.65 to 1.1 for eight in ten. About a quarter of those were measured as diffusivities, which we multiplied by our own heat capacities. For 19 oxide and nitride films the median was 0.8 too, but that range was 0.5 to 1.6, and it predicted the changes between one laboratory's films no better than assuming none. In–Zn and In–Ga–Zn oxides read 0.45 to 0.75, and no oxide of Hf or Zr could be checked. Other temperatures are nearly unchecked, and the cold values can be much lower still, as Si₃N₄'s was at 100 K.", "cautions": ["Some of these results are doubtful; see the notes after them."], "at_300_k_w_per_m_k": 0.687, "along_x_y_and_z_at_300_k_w_per_m_k": [0.704, 0.683, 0.675], "by_temperature_w_per_m_k": {"100 K": 0.423, "150 K": 0.54, "200 K": 0.613, "250 K": 0.658, "300 K": 0.687, "400 K": 0.72, "500 K": 0.738, "600 K": 0.747}, "notes_on_the_results": {"cautions": ["In this cell, the Bragg reflections are near or over our limit for a glass, so there may be some crystalline order.", "In this cell, some interpolated modes away from Γ are imaginary, and are left out."]}}, "dielectric_response": {"method": "Perturbation theory in r²SCAN+rVV10 by our DFT code, on a shifted 2×2×2 mesh, with the ions' part from the harmonic modes at Γ. One soft mode can dominate that part in a cell.", "known_error": "These weren't themselves checked against measurements. In 356 oxide cells both constants were a median 2% above those of a method in VASP, whose static constant erred by about 25% against measured oxides. That one was 1.6 to 1.8 times too high for five of nine films with much La or Zr, and only 0.4 to 0.6 of the four highest measured constants, those of Nb₂O₅, SrTa₂O₆, LaLuO₃ and a bismuth borate.", "electronic_dielectric_constant": 4.11, "static_dielectric_constant": 28.9, "mean_born_charges_e": {"Ba": 2.71, "La": 3.98, "O": -2.61, "Y": 3.56}}, "notes_on_the_results": {"remarks": ["1 of the 6 melts showed Bragg peaks at first, and ended amorphous only when cooled again, faster."]}, "run_times": ["r²SCAN+rVV10 relaxation, perturbation theory with a field and Allen–Feldman sums in our DFT code (98 atoms): 791 s on 16 vCPUs (AMD EPYC)."]}